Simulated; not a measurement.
{"formula": "Hf3TaC4", "space_group": "R-3m", "property": "surface energy and work function", "of": {"face": "(0 0 0 1)", "terminations": ["half a plane of Hf, with C at 1.32 Å, Hf at 2.68 Å, C at 4.03 Å and Hf at 5.35 Å beneath it as cut", "half a plane of Hf, with C at 1.38 Å and Ta at 2.63 Å beneath it as cut"]}, "method": {"name": "r²SCAN on a slab", "program": "dft", "known_error": "In our r²SCAN tests, work functions were 0.2 eV too low on average and up to 0.7 (37 faces of 16 crystals), and five elements' mean surface energies within 21% of measurement; compounds' are untested."}, "notes": ["The surface stress is rough: in our test on one face of a metal, it went from 0.8 to 1.9 N/m with the mesh and the thickness.", "The cut leaves half of one plane on each side, and a face that ends in a whole plane can have very different values.", "The cut breaks 38.4 Hf–Hf (3.25 to 3.27 Å), 32.9 Hf–C (2.29 to 2.33 Å) and 16.4 Hf–Ta (3.23 Å) bonds per nm², for the two new faces together.", "The slab's two sides differ, so its energy and stress are their means, and any pair of numbers is in the order of the terminations.", "The slab is bare and stoichiometric. A learned potential (PET-OMat) chose its cut and starting positions, from which r²SCAN relaxed it, with its middle held. A reconstruction may have been missed, and no other thickness was tried.", "The values leave out spin–orbit coupling."], "values": {"mean_surface_energy_J_per_m2": 4.25, "work_function_eV": [3.0, 3.51], "mean_tensile_surface_stress_averaged_over_directions_N_per_m": 0.6, "outer_atoms_move_out_from_slab_middle_A": [{"Hf": -0.24}, {"Hf": -0.26}]}, "structure": {"cell": {"a": 3.245, "c": 31.853}, "sites": [["Hf", "3a", 0, 0, 0], ["Hf", "6c", 0, 0, 0.2493], ["Ta", "3b", 0, 0, 0.5], ["C", "6c", 0, 0, 0.1273], ["C", "6c", 0, 0, 0.3758]], "relaxed_in": "r²SCAN", "starting_structure": "a calculated one, made by putting other elements into a structure from the Materials Project or the Crystallography Open Database and relaxing it with the learned potential PET-OMat", "slab": {"atoms": 16, "thickness_A": 10.6, "surface_cell": {"a": 3.25, "b": 5.62, "gamma": 90.0}}}, "ground_state": {"method": "r²SCAN", "program": "dft", "energy_above_hull_meV_per_atom": 10, "magnetic_order": "none"}, "notes_on_the_results": {"notes": ["Another cut of this face gives 4.93 J/m², as the mean of its two sides.", "Another cut of this face gives 4.36 J/m².", "The remaining notes are on the crystal's structure and ground state.", "The crystal lies 10 meV per atom above another structure of this formula, one from Alexandria in space group Cmmm."]}, "run_times": {"this_property": ["The learned potential PET-OMat, first guess at the structure, which DFT may not use (8 atoms): 8 s on 4 vCPUs (AMD EPYC).", "The learned potential PET-OMat, screening and relaxations of candidate slabs, 3 runs (at most 112 atoms): from 29 s (1 face) to 1.8 min (14 faces) on 16 vCPUs, summing to 2.9 min.", "r²SCAN relaxation in a fixed cell (40 atoms, 36 k-points, cell with vacuum, 5 steps): 4 s on one H100 GPU.", "r²SCAN single point, 2 runs: 1.7 min (40 atoms, 85 k-points, cell with vacuum) and 5.8 min (8 atoms, 2,465 k-points) on 4 vCPUs (Intel Xeon).", "r²SCAN relaxation in a fixed cell (8 atoms, 144 k-points, cell with vacuum, 5 steps): 32 s on 4 vCPUs (Intel Xeon).", "r²SCAN relaxation in a fixed cell, 4 runs (cell with vacuum): from 34 s (16 atoms, 84 k-points, 5 steps) to 4.5 min (64 atoms, 24 k-points, 6 steps) on 16 vCPUs, summing to 6.3 min.", "r²SCAN single point, 2 runs (8 atoms): 26 s (289 k-points, cell with vacuum) and 88 s (2,023 k-points) on 4 vCPUs (Intel Xeon).", "r²SCAN single point, 7 runs: from 41 s (16 atoms, 170 k-points, cell with vacuum) to 3.0 min (64 atoms, 54 k-points, cell with vacuum) on 16 vCPUs (Intel Xeon), summing to 10 min.", "Together these used 5.9 vCPU-hours and 4 s of an H100.", "These runs were for 6 cuts of its faces together."]}}